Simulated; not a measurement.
{"formula": "Sr2CaWO6", "space_group": "P2_1/c", "property": "infrared spectrum", "method": {"name": "r²SCAN, from the harmonic vibrations at Γ and the Born charges", "program": "dft", "known_error": "In our tests of r²SCAN on 200 measured infrared and Raman lines of 41 crystals, half of the frequencies were within 1.6% and nine in ten within 7%, soft ones worst, but no intensity was compared with a measurement."}, "notes": ["By symmetry, the optical modes are 12Ag + 12Bg, seen in Raman spectra alone; and 17Au + 16Bu, seen in infrared spectra alone.", "The lines are at their harmonic, transverse frequencies. Stability away from Γ wasn't calculated. Intensities are areas, averaged over directions and for a mole of the formula as it's written. A relative one has the largest as 100, and is null where symmetry forbids the line. Brackets give the direction of the field that is absorbed. Only the main shares of the kinetic energy are given. A line with no motion named may still stretch bonds.", "The values leave out spin–orbit coupling.", "The remaining notes are on the crystal's structure and ground state.", "In a wide-gap oxide of Ti, V, Nb, Ta, Mo or W, the gap in r²SCAN is typically 0 to 15% below the measured edge of absorption, by our tests."], "caution": "Some of these results are doubtful; see the notes after them.", "structure": {"cell": {"a": 5.759, "b": 5.876, "c": 10.026, "beta": 125.21}, "sites": [["Sr", "4e", 0.2391, 0.0429, 0.7484], ["Ca", "2a", 0, 0, 0], ["W", "2d", 0.5, 0, 0.5], ["O", "4e", 0.1915, 0.187, 0.4603], ["O", "4e", 0.2695, 0.7322, 0.4524], ["O", "4e", 0.3555, 0.0275, 0.2732]], "relaxed_in": "r²SCAN", "starting_structure": "a measured one from the Crystallography Open Database"}, "values": {"infrared_active_lines": 33, "strongest_line_cm-1": 568, "its_intensity_km_per_mol": 1267, "total_intensity_km_per_mol": 10161, "highest_polar_longitudinal_frequency_cm-1": 729, "lines": [{"frequency_cm-1": 80, "symmetry": "Au (∥ b)", "relative_intensity": 0, "raman_active": false, "kinetic_energy": "W 43%, Sr 41%"}, {"frequency_cm-1": 92, "symmetry": "Bu (⊥ b)", "relative_intensity": 0, "raman_active": false, "kinetic_energy": "W 47%, Sr 44%"}, {"frequency_cm-1": 99, "symmetry": "Au (∥ b)", "relative_intensity": 1, "raman_active": false, "kinetic_energy": "Sr 87%"}, {"frequency_cm-1": 107, "symmetry": "Ag", "relative_intensity": null, "raman_active": true, "kinetic_energy": "Sr 87%"}, {"frequency_cm-1": 110, "symmetry": "Ag", "relative_intensity": null, "raman_active": true, "kinetic_energy": "Sr 53%, O 47%"}, {"frequency_cm-1": 111, "symmetry": "Bu (⊥ b)", "relative_intensity": 13, "raman_active": false, "kinetic_energy": "Sr 48%, O 28%"}, {"frequency_cm-1": 113, "symmetry": "Bg", "relative_intensity": null, "raman_active": true, "kinetic_energy": "Sr 88%"}, {"frequency_cm-1": 121, "symmetry": "Au (∥ b)", "relative_intensity": 0, "raman_active": false, "kinetic_energy": "W 65%, O 15%", "motion": "shifts WO₆ groups"}, {"frequency_cm-1": 125, "symmetry": "Ag", "relative_intensity": null, "raman_active": true, "kinetic_energy": "Sr 91%"}, {"frequency_cm-1": 131, "symmetry": "Au (∥ b)", "relative_intensity": 2, "raman_active": false, "kinetic_energy": "Sr 40%, W 31%, O 17%"}, {"frequency_cm-1": 132, "symmetry": "Bu (⊥ b)", "relative_intensity": 14, "raman_active": false, "kinetic_energy": "Sr 52%, W 29%"}, {"frequency_cm-1": 140, "symmetry": "Bg", "relative_intensity": null, "raman_active": true, "kinetic_energy": "Sr 90%"}, {"frequency_cm-1": 146, "symmetry": "Bu (⊥ b)", "relative_intensity": 19, "raman_active": false, "kinetic_energy": "Sr 56%, O 21%, W 20%"}, {"frequency_cm-1": 151, "symmetry": "Au (∥ b)", "relative_intensity": 17, "raman_active": false, "kinetic_energy": "Sr 63%, W 21%"}, {"frequency_cm-1": 153, "symmetry": "Bg", "relative_intensity": null, "raman_active": true, "kinetic_energy": "Sr 76%, O 24%"}, {"frequency_cm-1": 156, "symmetry": "Bg", "relative_intensity": null, "raman_active": true, "kinetic_energy": "O 87%", "motion": "turns WO₆ groups"}, {"frequency_cm-1": 175, "symmetry": "Bg", "relative_intensity": null, "raman_active": true, "kinetic_energy": "O 83%, Sr 17%", "motion": "turns WO₆ groups"}, {"frequency_cm-1": 179, "symmetry": "Ag", "relative_intensity": null, "raman_active": true, "kinetic_energy": "Sr 54%, O 46%"}, {"frequency_cm-1": 208, "symmetry": "Ag", "relative_intensity": null, "raman_active": true, "kinetic_energy": "O 92%", "motion": "turns WO₆ groups"}, {"frequency_cm-1": 211, "symmetry": "Au (∥ b)", "relative_intensity": 22, "raman_active": false, "kinetic_energy": "O 65%, Ca 30%", "motion": "bends WO₆ groups"}, {"frequency_cm-1": 218, "symmetry": "Au (∥ b)", "relative_intensity": 6, "raman_active": false, "kinetic_energy": "O 54%, Ca 37%"}, {"frequency_cm-1": 232, "symmetry": "Bu (⊥ b)", "relative_intensity": 20, "raman_active": false, "kinetic_energy": "O 61%, Ca 32%", "motion": "bends WO₆ groups"}, {"frequency_cm-1": 238, "symmetry": "Bu (⊥ b)", "relative_intensity": 32, "raman_active": false, "kinetic_energy": "O 52%, Ca 39%"}, {"frequency_cm-1": 242, "symmetry": "Au (∥ b)", "relative_intensity": 3, "raman_active": false, "kinetic_energy": "O 89%", "motion": "bends WO₆ groups"}, {"frequency_cm-1": 248, "symmetry": "Bu (⊥ b)", "relative_intensity": 57, "raman_active": false, "kinetic_energy": "Ca 54%, O 33%"}, {"frequency_cm-1": 253, "symmetry": "Bg", "relative_intensity": null, "raman_active": true, "kinetic_energy": "O 85%", "motion": "turns WO₆ groups"}, {"frequency_cm-1": 254, "symmetry": "Ag", "relative_intensity": null, "raman_active": true, "kinetic_energy": "O 95%", "motion": "turns WO₆ groups"}, {"frequency_cm-1": 261, "symmetry": "Bu (⊥ b)", "relative_intensity": 1, "raman_active": false, "kinetic_energy": "O 61%, Ca 18%, W 16%", "motion": "bends WO₆ groups"}, {"frequency_cm-1": 262, "symmetry": "Au (∥ b)", "relative_intensity": 0, "raman_active": false, "kinetic_energy": "Ca 57%, O 35%"}, {"frequency_cm-1": 267, "symmetry": "Bu (⊥ b)", "relative_intensity": 23, "raman_active": false, "kinetic_energy": "O 53%, Ca 32%", "motion": "bends WO₆ groups"}, {"frequency_cm-1": 273, "symmetry": "Au (∥ b)", "relative_intensity": 14, "raman_active": false, "kinetic_energy": "Ca 60%, O 26%"}, {"frequency_cm-1": 301, "symmetry": "Au (∥ b)", "relative_intensity": 56, "raman_active": false, "kinetic_energy": "O 76%, Ca 17%", "motion": "bends WO₆ groups"}, {"frequency_cm-1": 311, "symmetry": "Au (∥ b)", "relative_intensity": 38, "raman_active": false, "kinetic_energy": "O 41%, Ca 29%, W 28%", "motion": "bends WO₆ groups"}, {"frequency_cm-1": 325, "symmetry": "Bu (⊥ b)", "relative_intensity": 2, "raman_active": false, "kinetic_energy": "O 54%, Ca 40%"}, {"frequency_cm-1": 329, "symmetry": "Bu (⊥ b)", "relative_intensity": 64, "raman_active": false, "kinetic_energy": "O 58%, Ca 22%, W 19%", "motion": "bends WO₆ groups"}, {"frequency_cm-1": 337, "symmetry": "Bu (⊥ b)", "relative_intensity": 81, "raman_active": false, "kinetic_energy": "O 61%, W 20%, Ca 18%", "motion": "bends WO₆ groups"}, {"frequency_cm-1": 379, "symmetry": "Bu (⊥ b)", "relative_intensity": 4, "raman_active": false, "kinetic_energy": "O 72%, W 15%", "motion": "bends WO₆ groups"}, {"frequency_cm-1": 383, "symmetry": "Au (∥ b)", "relative_intensity": 1, "raman_active": false, "kinetic_energy": "O 66%, W 16%, Ca 15%", "motion": "bends WO₆ groups"}, {"frequency_cm-1": 396, "symmetry": "Ag", "relative_intensity": null, "raman_active": true, "kinetic_energy": "O 100%", "motion": "bends WO₆ groups"}, {"frequency_cm-1": 416, "symmetry": "Bg", "relative_intensity": null, "raman_active": true, "kinetic_energy": "O 99%", "motion": "bends WO₆ groups"}, {"frequency_cm-1": 438, "symmetry": "Bg", "relative_intensity": null, "raman_active": true, "kinetic_energy": "O 100%", "motion": "bends WO₆ groups"}, {"frequency_cm-1": 441, "symmetry": "Ag", "relative_intensity": null, "raman_active": true, "kinetic_energy": "O 100%", "motion": "bends WO₆ groups"}, {"frequency_cm-1": 443, "symmetry": "Au (∥ b)", "relative_intensity": 0, "raman_active": false, "kinetic_energy": "O 80%", "motion": "bends WO₆ groups"}, {"frequency_cm-1": 445, "symmetry": "Ag", "relative_intensity": null, "raman_active": true, "kinetic_energy": "O 100%", "motion": "bends WO₆ groups"}, {"frequency_cm-1": 466, "symmetry": "Bg", "relative_intensity": null, "raman_active": true, "kinetic_energy": "O 100%", "motion": "bends WO₆ groups"}, {"frequency_cm-1": 551, "symmetry": "Bu (⊥ b)", "relative_intensity": 22, "raman_active": false, "kinetic_energy": "O 96%", "motion": "stretches W–O antisymmetrically"}, {"frequency_cm-1": 555, "symmetry": "Au (∥ b)", "relative_intensity": 97, "raman_active": false, "kinetic_energy": "O 97%", "motion": "stretches W–O antisymmetrically"}, {"frequency_cm-1": 568, "symmetry": "Bu (⊥ b)", "relative_intensity": 100, "raman_active": false, "kinetic_energy": "O 97%", "motion": "stretches W–O antisymmetrically"}, {"frequency_cm-1": 571, "symmetry": "Au (∥ b)", "relative_intensity": 9, "raman_active": false, "kinetic_energy": "O 96%", "motion": "stretches W–O antisymmetrically"}, {"frequency_cm-1": 576, "symmetry": "Bu (⊥ b)", "relative_intensity": 80, "raman_active": false, "kinetic_energy": "O 96%", "motion": "stretches W–O antisymmetrically"}, {"frequency_cm-1": 580, "symmetry": "Ag", "relative_intensity": null, "raman_active": true, "kinetic_energy": "O 100%", "motion": "stretches W–O antisymmetrically"}, {"frequency_cm-1": 590, "symmetry": "Bg", "relative_intensity": null, "raman_active": true, "kinetic_energy": "O 100%", "motion": "stretches W–O antisymmetrically"}, {"frequency_cm-1": 593, "symmetry": "Ag", "relative_intensity": null, "raman_active": true, "kinetic_energy": "O 100%", "motion": "stretches W–O antisymmetrically"}, {"frequency_cm-1": 599, "symmetry": "Au (∥ b)", "relative_intensity": 0, "raman_active": false, "kinetic_energy": "O 92%", "motion": "stretches W–O antisymmetrically"}, {"frequency_cm-1": 695, "symmetry": "Bg", "relative_intensity": null, "raman_active": true, "kinetic_energy": "O 99%", "motion": "stretches W–O antisymmetrically"}, {"frequency_cm-1": 811, "symmetry": "Bg", "relative_intensity": null, "raman_active": true, "kinetic_energy": "O 100%", "motion": "stretches W–O symmetrically"}, {"frequency_cm-1": 816, "symmetry": "Ag", "relative_intensity": null, "raman_active": true, "kinetic_energy": "O 100%", "motion": "stretches W–O symmetrically"}]}, "measured": ["The measured highest Raman-active phonon that isn't an LO mode is 818 cm⁻¹, by Raman scattering, on a powder (Andrews et al., Dalton Transactions, 2015).", "A measured frequency includes anharmonicity, which a harmonic one leaves out, and a mode that the measurement doesn't see can lie higher."], "ground_state": {"method": "r²SCAN", "program": "dft", "energy_above_hull_meV_per_atom": 0, "magnetic_order": "none"}, "notes_on_the_results": {"notes": ["The second strongest line, at 555 cm⁻¹, is 97% as strong as the strongest, so a small error could make them change places.", "The Born charges, as means over directions and each element's atoms, are 2.49 for Sr, 2.97 for Ca, 7.08 for W and −2.51 for O."]}, "run_times": {"this_property": ["r²SCAN DFPT Γ-point phonons, permittivity and Born charges with their ground state (20 atoms, 36 k-points, 144-point k-mesh for the field's response in a reduced basis): 7.1 min on 16 vCPUs (AMD EPYC)."]}}